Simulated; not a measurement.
{"formula": "Ba2Zn(BO3)2", "space_group": "C2/m", "property": "relaxed structure and formation energy", "method": {"name": "r²SCAN", "program": "dft", "known_error": "On oxides and halides in our tests, it missed measured formation enthalpies by 0.07 eV per atom and volumes by 1% on average. Its competing phases and elements may have used any of our builds. Put on one zero, their energies agreed within 0.13 meV per atom in nine of ten, but about one magnetic run in fifty ended in another state."}, "notes": ["The hull is built from a list of measured and predicted phases of these elements, in the same method. Most of those were relaxed by a learned potential and then loosely by DFT, which in a few left the potential's cell as it was.", "A label such as O1 counts that element's sites, in the structure's order.", "The formation energy is relative to bcc Ba, hcp Zn, α-rhombohedral B and O₂ molecules.", "The gap in r²SCAN is typically 20 to 30% too narrow, by our tests."], "structure": {"cell": {"a": 9.507, "b": 5.258, "c": 6.246, "beta": 117.12}, "sites": [["Ba", "4i", 0.2132, 0, 0.6782], ["Zn", "2a", 0, 0, 0], ["B", "4i", 0.4292, 0, 0.2275], ["O", "4i", 0.2743, 0, 0.1883], ["O", "8j", 0.0084, 0.2721, 0.247]], "relaxed_in": "r²SCAN", "before_relaxation": {"source": "a calculated one from the Alexandria database", "space_group": "C2/m", "cell": {"a": 10.01, "b": 5.231, "c": 6.411, "beta": 116.68}, "sites": [["Ba", "4i", 0.2046, 0, 0.6874], ["Zn", "2a", 0, 0, 0], ["B", "4i", 0.4487, 0, 0.2243], ["O", "4i", 0.2994, 0, 0.1731], ["O", "8j", 0.0271, 0.2689, 0.2525]]}}, "values": {"formation_energy_eV_per_atom": -2.724, "energy_above_hull_meV_per_atom": 19, "cohesive_energy_eV_per_atom": 5.9, "band_gap_eV": 4.52, "gap_is_direct": true, "least_direct_gap_eV": 4.52, "density_g_per_cm3": 5.47, "volume_Å3_per_atom": 12.63, "magnetic_order": "none", "dimensions_of_bonding": 3, "is_polar": false, "nearest_neighbours_Å": {"B–O": 1.38, "Zn–O": 2.08, "Ba–O": 2.74}, "neighbours": {"Ba": "10 O (9 at 2.74 to 2.97 and 1 at 3.36 Å) [2 more O at 3.58 Å]", "Zn": "6 O (4 at 2.08 and 2 at 2.32 Å) [ZnO₆ octahedron, uneven bonds, angles 87 to 93°]", "B": "3 O (1 at 1.38 and 2 at 1.39 Å)", "O1": "1 B at 1.38 Å, 1 Zn at 2.32 Å (B–O–Zn 162°) and 4 Ba (2 at 2.74, 1 at 2.97 and 1 at 3.36 Å)", "O2": "1 B at 1.39 Å, 1 Zn at 2.08 Å (B–O–Zn 134°) and 3 Ba (1 at 2.74, 1 at 2.76 and 1 at 2.88 Å)"}, "shortest_distances_of_other_pairs_Å": {"Ba–B": 3.09, "Ba–Zn": 3.44, "Ba–Ba": 3.63}, "lowest_mixture_of_other_formulas": [{"formula": "Ba3(BO3)2", "space_group": "C2/c", "share_of_atoms": 0.5, "formation_energy_eV_per_atom": -3.026, "structure_is_from": "our own calculations"}, {"formula": "BaB2O4", "space_group": "P2_1/c", "share_of_atoms": 0.318, "formation_energy_eV_per_atom": -2.903, "structure_is_from": "our own calculations"}, {"formula": "ZnO", "space_group": "P6_3mc", "share_of_atoms": 0.182, "formation_energy_eV_per_atom": -1.636, "structure_is_from": "the Materials Project"}], "energy_above_that_mixture_meV_per_atom": 10}, "measured": ["Measured on Ba2ZnB2O6 (Pca21): volume 15.12 Å³/atom (diffraction)."], "notes_on_the_results": {"notes": ["DFT reaches this structure both by itself and after a learned potential has taken the relaxation's first steps. No distortion of lower symmetry was looked for, except any that an order of spins or orbitals brings, so the crystal may be unstable against one.", "Through its 10 O, Ba shares faces with 3 Ba and 2 Zn, edges with 2 Ba, 2 Zn and 3 B, and corners with 8 Ba and 4 B. Through its 6 O, Zn shares faces with 4 Ba, edges with 4 Ba, and corners with 6 B. Through its 3 O, B shares edges with 3 Ba, and corners with 4 Ba and 3 Zn.", "The crystal lies 19 meV per atom above another structure of this formula, in space group Pca2_1. That structure has a formation energy of −2.744 eV per atom and 15.2 Å³ per atom, and is listed with 88 atoms in its primitive cell. On its own mesh of k-points, that structure's gap is 4.0 eV in r²SCAN. The Materials Project or the COD lists a sample in that space group.", "The BaB₂O₄ in the mixture lies 8 meV per atom below a measured form, which is in space group R3c (COD 2015570).", "No moments survive from a start with parallel spins.", "The band gap is direct, at Γ."]}, "run_times": {"relaxation_and_ground_state": ["The learned potential PET-MAD, first guess at the structure, which DFT may not use (11 atoms): 17 s on 4 vCPUs (AMD EPYC).", "r²SCAN single point, 3 runs (11 atoms): from 12 s (72 k-points, spin-polarised) to 16 s (288 k-points) on 4 vCPUs (AMD EPYC), summing to 41 s.", "r²SCAN relaxation, 2 runs (11 atoms, 6 steps): 11 s (45 k-points) and 13 s (72 k-points) on 4 vCPUs (AMD EPYC).", "r²SCAN single point with band energies, 2 runs (11 atoms, 72 k-points): 6 s (bands at 5 k-points) and 16 s (bands at 114 k-points) on 4 vCPUs (AMD EPYC).", "Together these used 6.9 vCPU-minutes."]}}